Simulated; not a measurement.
{"formula": "SrAgP", "space_group": "P6_3/mmc", "property": "electronic permittivity and Born charges", "method": {"name": "HSE06 perturbation theory, with the ions held, on the structure from r²SCAN", "program": "dft", "known_error": "In our tests of HSE06 on 19 crystals without moments, the electronic permittivity was typically 2% from the measured one, and at worst 35% too low."}, "notes": ["The indices and the reflectance, at normal incidence, hold well below the gap and above the vibrations, and the polarisability is by Clausius and Mossotti's relation. A single permittivity is a mean over directions, and the single index and the reflectance follow from the mean electronic permittivity. The principal indices are listed lowest first, and the birefringence is their spread.", "Tensors have x along a and y in the plane of a and b, and a Born tensor is that of the atom at its site's listed position, with a row for each direction of the field.", "The structure's stability wasn't tested in HSE06."], "caution": "Some of these results are doubtful; see the notes after them.", "structure": {"cell": {"a": 4.407, "c": 8.318}, "sites": [["Sr", "2a", 0, 0, 0], ["Ag", "2c", "1/3", "2/3", 0.25], ["P", "2d", "1/3", "2/3", 0.75]], "relaxed_in": "r²SCAN", "starting_structure": "a measured one from the Crystallography Open Database"}, "values": {"electronic_permittivity": 9.89, "refractive_index": 3.14, "principal_refractive_indices": [2.768, 3.317, 3.317], "birefringence": 0.548, "reflectance_below_the_gap": 0.268, "electronic_polarisability_Å3_per_formula_unit": 12.5, "electronic_permittivity_tensor": [[11.0, 0, 0], [0, 11.0, 0], [0, 0, 7.66]], "born_charges_e": [{"site": "Sr", "mean": 2.51, "tensor": [[2.35, 0, 0], [0, 2.35, 0], [0, 0, 2.82]]}, {"site": "Ag", "mean": 0.62, "tensor": [[0.93, 0, 0], [0, 0.93, 0], [0, 0, 0]]}, {"site": "P", "mean": -3.13, "tensor": [[-3.28, 0, 0], [0, -3.28, 0], [0, 0, -2.82]]}]}, "ground_state": {"method": "r²SCAN", "program": "dft", "energy_above_hull_meV_per_atom": 0, "magnetic_order": "none"}, "notes_on_the_results": {"notes": ["Where the gap without exact exchange is narrow or closed, as it is here, HSE06's electronic permittivity can be far off.", "The remaining notes are on the crystal's structure and ground state.", "At its size, the gap in r²SCAN is typically 20 to 40% too narrow, by our tests, and can be under half the real one."]}, "run_times": {"this_property": ["HSE06 single point (6 atoms, 75 k-points): 12 s on 16 vCPUs (AMD EPYC).", "HSE06 DFPT permittivity and Born charges with their ground state (6 atoms, 75 k-points, 1,944-point k-mesh for the field's response in a reduced basis, 18-point k-mesh for the exact exchange in that response): 5.7 min on 16 vCPUs (AMD EPYC).", "Together these used 94 vCPU-minutes."]}}